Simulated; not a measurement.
{"formula": "Pd8Ge2As", "space_group": "Immm", "property": "Bader charges", "method": {"name": "r²SCAN, with Bader's analysis of the density", "program": "our DFT code", "known_error": "In our tests on over 100 crystals, our DFT code's and VASP's mean charges of an element differed by 0.01 e in the median, and by about 0.3 e at most, in perchlorates, where our DFT code's match a calculation with all the electrons."}, "notes": ["Sites are numbered by element in the order of the structure's list, and are given only where an element's atoms differ by 0.05 e or more.", "A Bader charge is not an oxidation state: in a salt it's usually smaller, and in an alloy it also counts how the atoms share the space.", "Our own script averages the atoms' charges, and gives any maximum of the density on a bond between two like atoms of a non-metal or metalloid to those atoms.", "Electrons between the atoms, as in an electride, count as an atom's unless the density has a maximum there."], "structure": {"cell": {"a": 4.025, "b": 7.219, "c": 11.53}, "sites": [["Pd", "4g", 0, 0.3165, 0], ["Pd", "4i", 0, 0, 0.1323], ["Pd", "8l", 0, 0.222, 0.3351], ["Ge", "4j", 0.5, 0, 0.3134], ["As", "2b", 0, 0.5, 0.5]], "relaxed_in": "r²SCAN", "starting_structure": "a calculated one from the Alexandria database"}, "values": {"mean_charges_e": {"Pd": -0.14, "Ge": 0.47, "As": 0.18}, "charges_of_unlike_sites_e": {"Pd1": -0.14, "Pd2": -0.11, "Pd3": -0.16}, "mean_basin_volumes_Å3": {"Pd": 15.8, "Ge": 13.0, "As": 14.7}}, "ground_state": {"method": "r²SCAN", "program": "our DFT code", "energy_above_hull_meV_per_atom": 69, "magnetic_order": "none"}, "notes_on_the_results": {"notes": ["The remaining notes are on the crystal's structure and ground state.", "Another structure of this formula, one from Alexandria in space group C2/m, lies 63 meV per atom below the crystal."]}, "run_times": {"this_property": ["Our DFT code, r²SCAN single point with Bader charges (11 atoms, 540 k-points): 49 s on 4 vCPUs (Intel Xeon)."]}}